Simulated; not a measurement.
{"formula": "Ca4P6O19", "space_group": "P-1", "property": "large polarons", "method": {"name": "r²SCAN, by Fröhlich's model and Feynman's solution of it, from the band masses, the Born charges and the vibrations at Γ", "program": "dft", "known_error": "In our tests on six simple semiconductors and halides, the electrons' coupling lay within 20% of the value that follows from measurements in five (listed by Devreese, arXiv:cond-mat/0004497) and was half of it in CuCl (whose measured phonon we took from memory), and holes, edges of d or f bands and compounds of Pb, Bi or Po weren't tested."}, "notes": ["Masses are in electron masses, at the polar phonons' energy from each band edge, and α is the Fröhlich coupling. The model leaves out short-range forces, which can trap a carrier whatever its α.", "Here k is in the reciprocal vectors of the cell that is given.", "The remaining notes are on the crystal's structure and ground state.", "The gap in r²SCAN is typically 20 to 30% too narrow, by our tests."], "caution": "Some of these results are doubtful; see the notes after them.", "values": {"electron_frohlich_coupling": 3.25, "electron_polaron_binding_meV": 186, "electron_polaron_mass_m_e": 1.1, "hole_frohlich_coupling": 23.4, "hole_polaron_binding_meV": null, "hole_polaron_mass_m_e": null, "mean_longitudinal_polar_phonon_meV": 55}, "structure": {"cell": {"a": 6.872, "b": 9.173, "c": 12.82, "alpha": 109.59, "beta": 99.91, "gamma": 91.63}, "sites": [["Ca", "2i", 0.0264, 0.1837, 0.1478], ["Ca", "2i", 0.0986, 0.6484, 0.3338], ["Ca", "2i", 0.1878, 0.0094, 0.6348], ["Ca", "2i", 0.3537, 0.8716, 0.1223], ["P", "2i", 0.125, 0.1875, 0.88], ["P", "2i", 0.2049, 0.6307, 0.6212], ["P", "2i", 0.2728, 0.0526, 0.3754], ["P", "2i", 0.2857, 0.4621, 0.0923], ["P", "2i", 0.3733, 0.3314, 0.5833], ["P", "2i", 0.465, 0.759, 0.8496], ["O", "2i", 0.0023, 0.1172, 0.9436], ["O", "2i", 0.0061, 0.7753, 0.2126], ["O", "2i", 0.0496, 0.5941, 0.6795], ["O", "2i", 0.1113, 0.0958, 0.2973], ["O", "2i", 0.1286, 0.4324, 0.1523], ["O", "2i", 0.1601, 0.7245, 0.5462], ["O", "2i", 0.1792, 0.9681, 0.4417], ["O", "2i", 0.2197, 0.2677, 0.6307], ["O", "2i", 0.2404, 0.35, 0.9652], ["O", "2i", 0.2891, 0.0892, 0.8369], ["O", "2i", 0.2887, 0.477, 0.5504], ["O", "2i", 0.3066, 0.8138, 0.9163], ["O", "2i", 0.3355, 0.6204, 0.0943], ["O", "2i", 0.3502, 0.1336, 0.1202], ["O", "2i", 0.3892, 0.2156, 0.4635], ["O", "2i", 0.3902, 0.7255, 0.7181], ["O", "2i", 0.4241, 0.6185, 0.3492], ["O", "2i", 0.4378, 0.9725, 0.3201], ["O", "2i", 0.4901, 0.4047, 0.1422]], "relaxed_in": "r²SCAN", "starting_structure": "a calculated one from the Materials Project"}, "ground_state": {"method": "r²SCAN", "program": "dft", "energy_above_hull_meV_per_atom": 1, "magnetic_order": "none"}, "notes_on_the_results": {"notes": ["ε∞ is 2.59 and ε₀ is 8.07, and 1/ε∞ − 1/ε₀, as a mean over directions, is 0.260. The longitudinal polar modes that screen most lie between 18 and 156 meV. One mean stands for them only roughly.", "Electrons, at Γ: the conductivity mass is 0.53, and α uses ⟨√m⟩² = 0.53. Summed over the polar modes, α is 3.25, and with a mean phonon of 55 meV the length √(ħ/2mω) is 11.5 Å. The polaron is bound by 186 meV, and its mass is 1.1.", "Holes, at the zone-boundary point k = (0, 0, 0.5): the conductivity mass is 18, and α uses ⟨√m⟩² = 28. Summed over the polar modes, α is 23.43, and with a mean phonon of 55 meV the length √(ħ/2mω) is 1.6 Å. The polaron is bound by 3370 meV, and its mass is 200000. With the band's anisotropy, the coupling is taken to add to the polaron's mass as α = 27.83 would in a round band. By direction and band, the masses run from about 10 to 180 or more, so one mass stands for them only roughly. The polaron's binding and mass count as no value, since so strongly coupled a carrier may well trap itself and hop, which a large polaron's model doesn't describe."]}, "run_times": {"this_property": ["r²SCAN DFPT Γ-point phonons, permittivity and Born charges with their ground state (58 atoms, 18 k-points, further k-points of its own for the field's response): 5.6 min on 16 vCPUs (AMD EPYC).", "r²SCAN single point with band energies, 2 runs (58 atoms, 18 k-points, bands at 189 k-points): 2.5 to 3.7 min each on 16 vCPUs (Intel Xeon).", "Together these used 3.2 vCPU-hours."]}}